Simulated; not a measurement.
{"formula": "Cu2GeSe3", "space_group": "Cc", "property": "Raman spectrum", "method": {"name": "harmonic modes at Γ, from force constants, Born charges and Raman tensors by perturbation theory in r²SCAN, with Placzek's formula for a powder's areas at 532 nm and 300 K, off resonance", "program": "The DFT code, with our own scripts for the modes, their symmetries and their areas", "known_error": "In our tests on 40 insulators, half of 110 measured Raman lines were met within 1.4%, and nine in ten within 7%."}, "notes": ["Strongest means of largest area. Widths aren't calculated, and a narrow line may stand taller.", "Only a few kinds of bond are examined in naming a mode's motion, so it may also stretch others.", "Polar modes are given at their transverse frequencies, with only the Raman area that is scattered within about 15 cm⁻¹ of those. Their longitudinal and oblique waves scatter at other frequencies, and are left out of the lines, the total and the shares.", "Copper's filled 3d levels lie too high in r²SCAN, which often makes the gap far too narrow, so the electrons' response may be several times too large.", "Stability away from Γ wasn't calculated.", "The remaining notes are on the crystal's structure and ground state.", "r²SCAN puts Cu's and Ag's filled d levels too high, so such a compound's gap is typically 0.6 to 1.1 eV too narrow, and can close."], "caution": "Some of these results are doubtful; see the notes after them.", "values": {"lines_allowed_by_symmetry": 33, "strongest_line_cm-1": null, "strongest_line_percent_of_area": null, "strongest_line_efficiency_1e-9_per_cm_per_sr": null, "total_efficiency_1e-9_per_cm_per_sr": null, "lines": [{"frequency_cm-1": 51, "symmetry": "A″", "area_percent_of_strongest": null, "kinetic_energy_and_motion": "Cu 45%, Se 45%"}, {"frequency_cm-1": 52, "symmetry": "A′", "area_percent_of_strongest": null, "kinetic_energy_and_motion": "Se 45%, Cu 45%"}, {"frequency_cm-1": 56, "symmetry": "A′", "area_percent_of_strongest": null, "kinetic_energy_and_motion": "Cu 55%, Se 42%"}, {"frequency_cm-1": 64, "symmetry": "A″", "area_percent_of_strongest": null, "kinetic_energy_and_motion": "Cu 57%, Se 40%"}, {"frequency_cm-1": 75, "symmetry": "A′", "area_percent_of_strongest": null, "kinetic_energy_and_motion": "Cu 43%, Se 41%, Ge 16%"}, {"frequency_cm-1": 75, "symmetry": "A″", "area_percent_of_strongest": null, "kinetic_energy_and_motion": "Cu 46%, Se 37%, Ge 17%"}, {"frequency_cm-1": 86, "symmetry": "A′", "area_percent_of_strongest": null, "kinetic_energy_and_motion": "Cu 51%, Se 32%, Ge 17%"}, {"frequency_cm-1": 90, "symmetry": "A″", "area_percent_of_strongest": null, "kinetic_energy_and_motion": "Cu 48%, Se 34%, Ge 18%"}, {"frequency_cm-1": 93, "symmetry": "A″", "area_percent_of_strongest": null, "kinetic_energy_and_motion": "Cu 43%, Se 36%, Ge 21%"}, {"frequency_cm-1": 97, "symmetry": "A′", "area_percent_of_strongest": null, "kinetic_energy_and_motion": "Se 37%, Cu 32%, Ge 31%"}, {"frequency_cm-1": 135, "symmetry": "A′", "area_percent_of_strongest": null, "kinetic_energy_and_motion": "Cu 75%, Se 17%; stretches Cu–Se"}, {"frequency_cm-1": 140, "symmetry": "A″", "area_percent_of_strongest": null, "kinetic_energy_and_motion": "Cu 52%, Se 35%; stretches Cu–Se"}, {"frequency_cm-1": 147, "symmetry": "A″", "area_percent_of_strongest": null, "kinetic_energy_and_motion": "Cu 78%, Se 17%; stretches Cu–Se"}, {"frequency_cm-1": 148, "symmetry": "A′", "area_percent_of_strongest": null, "kinetic_energy_and_motion": "Cu 63%, Se 28%; stretches Cu–Se"}, {"frequency_cm-1": 151, "symmetry": "A″", "area_percent_of_strongest": null, "kinetic_energy_and_motion": "Cu 60%, Se 32%; stretches Cu–Se"}, {"frequency_cm-1": 171, "symmetry": "A′", "area_percent_of_strongest": null, "kinetic_energy_and_motion": "Se 78%, Cu 21%; stretches Cu–Se"}, {"frequency_cm-1": 171, "symmetry": "A″", "area_percent_of_strongest": null, "kinetic_energy_and_motion": "Se 91%; stretches Ge–Se"}, {"frequency_cm-1": 173, "symmetry": "A″", "area_percent_of_strongest": null, "kinetic_energy_and_motion": "Se 73%, Cu 24%; stretches Cu–Se"}, {"frequency_cm-1": 177, "symmetry": "A′", "area_percent_of_strongest": null, "kinetic_energy_and_motion": "Se 92%"}, {"frequency_cm-1": 185, "symmetry": "A″", "area_percent_of_strongest": null, "kinetic_energy_and_motion": "Se 70%, Cu 30%; stretches Cu–Se"}, {"frequency_cm-1": 186, "symmetry": "A′", "area_percent_of_strongest": null, "kinetic_energy_and_motion": "Se 66%, Cu 28%; stretches Cu–Se"}, {"frequency_cm-1": 191, "symmetry": "A′", "area_percent_of_strongest": null, "kinetic_energy_and_motion": "Se 58%, Cu 40%; stretches Cu–Se"}, {"frequency_cm-1": 196, "symmetry": "A′", "area_percent_of_strongest": null, "kinetic_energy_and_motion": "Se 56%, Cu 42%; stretches Cu–Se"}, {"frequency_cm-1": 196, "symmetry": "A″", "area_percent_of_strongest": null, "kinetic_energy_and_motion": "Se 73%, Cu 26%; stretches Cu–Se"}, {"frequency_cm-1": 200, "symmetry": "A′", "area_percent_of_strongest": null, "kinetic_energy_and_motion": "Se 55%, Ge 37%; stretches Ge–Se"}, {"frequency_cm-1": 202, "symmetry": "A″", "area_percent_of_strongest": null, "kinetic_energy_and_motion": "Se 65%, Cu 31%; stretches Cu–Se"}, {"frequency_cm-1": 207, "symmetry": "A″", "area_percent_of_strongest": null, "kinetic_energy_and_motion": "Se 66%, Cu 27%; stretches Cu–Se"}, {"frequency_cm-1": 209, "symmetry": "A′", "area_percent_of_strongest": null, "kinetic_energy_and_motion": "Se 64%, Cu 30%; stretches Cu–Se"}, {"frequency_cm-1": 224, "symmetry": "A″", "area_percent_of_strongest": null, "kinetic_energy_and_motion": "Ge 57%, Se 41%; stretches Ge–Se"}, {"frequency_cm-1": 243, "symmetry": "A″", "area_percent_of_strongest": null, "kinetic_energy_and_motion": "Ge 51%, Se 49%; stretches Ge–Se"}, {"frequency_cm-1": 249, "symmetry": "A′", "area_percent_of_strongest": null, "kinetic_energy_and_motion": "Ge 58%, Se 42%; stretches Ge–Se"}, {"frequency_cm-1": 271, "symmetry": "A′", "area_percent_of_strongest": null, "kinetic_energy_and_motion": "Ge 60%, Se 40%; stretches Ge–Se"}, {"frequency_cm-1": 273, "symmetry": "A″", "area_percent_of_strongest": null, "kinetic_energy_and_motion": "Ge 59%, Se 41%; stretches Ge–Se"}], "optical_modes_by_where_symmetry_allows_them": {"Raman and infrared": "16A′ + 17A″"}, "mean_electronic_permittivity": null}, "structure": {"cell": {"a": 6.784, "b": 11.822, "c": 6.826, "beta": 109.16}, "sites": [["Cu", "4a", 0, 0.0842, 0], ["Cu", "4a", 0.0117, 0.2521, 0.5025], ["Ge", "4a", 0.0228, 0.4129, 0.0196], ["Se", "4a", 0.3798, 0.0847, 0.1314], ["Se", "4a", 0.3851, 0.2498, 0.6321], ["Se", "4a", 0.3931, 0.4151, 0.1281]], "relaxed_in": "r²SCAN", "starting_structure": "a measured one from the Crystallography Open Database"}, "ground_state": {"method": "r²SCAN", "program": "dft", "energy_above_hull_meV_per_atom": 12, "magnetic_order": "none"}, "notes_on_the_results": {"notes": ["In r²SCAN the crystal has almost no gap, so any laser would be in resonance.", "In r²SCAN the gap is only 0.07 eV, under our limit of 0.1 eV, below which the response to a field may not be converged.", "In r²SCAN the least direct gap is only 0.12 eV, under our limit of 0.7 eV, below which a response of third order depends strongly on the gap, and may not be converged. So the lines' areas, the permittivity and any longitudinal frequency are unsettled, and nothing that rests on them counts as a value.", "By the unsettled areas, the line of largest area, at 177 cm⁻¹ and of symmetry A′, has an efficiency of 1065480 × 10⁻⁹ per cm and steradian, and 22% of the area of all the transverse lines. Together, they have 4886367 × 10⁻⁹ per cm and steradian.", "In the vibration at 177 cm⁻¹, with the largest move of an atom taken as 0.1 Å, the first-order changes of length include +0.04 to +0.07 Å for Ge–Se (2.37 to 2.51 Å long, and changing most at 2.48) and −0.09 to +0.07 Å for Cu–Se (2.39 to 2.43 Å long, and changing most at 2.43).", "For the three strongest lines by the unsettled areas, the sites with at least 15% of the kinetic energy are: Se1 (43%), Se3 (31%) and Se2 (18%) in the A′ line at 177 cm⁻¹; Cu1 (26%), Se1 (20%), Cu2 (17%), Se3 (17%) and Ge (16%) in the A′ line at 75 cm⁻¹; Se1 (61%) in the A′ line at 171 cm⁻¹. An element's sites are numbered in the structure's order.", "With a least direct gap of only 0.12 eV in r²SCAN, the Raman strengths are rough, and in our test a gap of 1.2 eV gave ZnO the wrong strongest line. They grow fast as a gap narrows, so any error in the gap shows in them, and a laser of 2.33 eV that is near the real gap, or above it, gives other strengths, by resonance."]}, "run_times": {"this_property": ["r²SCAN DFPT Γ-point phonons with their ground state (12 atoms, 360 k-points): 2.3 h on 16 vCPUs (AMD EPYC).", "r²SCAN DFPT Γ-point phonons, permittivity and Born charges with their ground state (12 atoms, 180 k-points, 1,694-point k-mesh for the density and further k-points of its own for the field's response): 20 s on one H100 GPU.", "r²SCAN DFPT Raman tensors and χ⁽²⁾ with their ground state (12 atoms, 4×4×4 k-mesh, 891-point k-mesh for the density and further k-points of its own for the field's response): 53 min on 32 vCPUs (AMD EPYC).", "Together these used 65 vCPU-hours and 20 s of an H100."]}}